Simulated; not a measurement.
{"formula": "Sn4TeS3", "space_group": "Pm", "property": "Seebeck coefficient against doping and temperature", "of": {"carriers": "electrons"}, "method": {"name": "Boltzmann equation at a constant relaxation time, on r²SCAN's bands with spin–orbit coupling and without rVV10", "program": "The DFT code and BoltzTraP2 26.3.1", "known_error": "In our tests on 18 doped crystals with gaps under 1 eV in r²SCAN, it missed 76 measured coefficients by 24 μV/K in the median, and nine in ten by under 100. Our checks add no k-points between the lines that a note describes, so a value can occasionally be off by several times what they show, above all where many bands cross near an edge, as in a supercell."}, "notes": ["The undoped values hang on the gap, and the coefficient above all on the assumption that electrons and holes have the same relaxation time. At 300 K they hold only for a perfect crystal, since a real one's defects can outnumber so few carriers.", "Each mass is that of one parabolic band with as many electrons and the same conductivity or Seebeck coefficient. Those are of the electrons alone, and count the undoped crystal's own among them.", "The values without an axis are for grains of all orientations side by side. In so low a symmetry the axes are the conductivity's principal ones, which are found anew at each doping and temperature.", "While one sign of carrier conducts, the coefficient depends on how the relaxation time changes with energy, and not on its length. The second set of values has scattering in proportion to the density of states, which in doped crystals missed measurements by more, nearly always falling short, and sometimes had the wrong sign.", "Doping only moves the Fermi level in the static crystal's bands, which is crude at 10²¹ per cm³. Phonon drag and polarons are left out, and whether the crystal can be so doped or so heated isn't calculated.", "The remaining notes are on the crystal's structure and ground state.", "Without spin–orbit coupling, a narrow gap in r²SCAN+rVV10 of a compound of Sb, Te, Hg or Tl can be too wide as well as too narrow."], "caution": "Some of these results are doubtful; see the notes after them.", "structure": {"cell": {"a": 4.664, "b": 4.065, "c": 11.295, "beta": 90.16}, "sites": [["Sn", "1a", 0, 0, 0], ["Sn", "1a", 0.1955, 0, 0.4691], ["Sn", "1b", 0.4037, 0.5, 0.7254], ["Sn", "1b", 0.702, 0.5, 0.2116], ["Te", "1a", 0.8493, 0, 0.7415], ["S", "1a", 0.3414, 0, 0.2413], ["S", "1b", 0.351, 0.5, 0.9572], ["S", "1b", 0.8361, 0.5, 0.4359]], "relaxed_in": "r²SCAN+rVV10", "starting_structure": "a calculated one, made by putting other elements into a structure from the Materials Project or the Crystallography Open Database and relaxing it with the learned potential PET-OMat"}, "values": {"net_doping_per_cm3": [1e+18, 1e+19, 1e+20, 1e+21], "seebeck_coefficient_microvolt_per_K": {"300 K": [-495, -300, -128, -52], "600 K": [-483, -401, -217, -98], "900 K": [-51, -364, -282, -135]}, "seebeck_coefficient_with_scattering_by_density_of_states_microvolt_per_K": {"300 K": [-422, -234, -81, -8], "600 K": [-346, -329, -151, -31], "900 K": [179, -184, -198, -59]}, "seebeck_coefficient_by_axis_microvolt_per_K": {"best conducting": {"300 K": [-486, -291, -120, -37], "600 K": [-525, -385, -199, -79], "900 K": [248, -386, -255, -136]}, "second": {"300 K": [-513, -318, -142, -64], "600 K": [-609, -428, -241, -112], "900 K": [-197, -492, -316, -127]}, "third": {"300 K": [-504, -310, -138, -62], "600 K": [-247, -412, -231, -111], "900 K": [-541, -178, -297, -146]}}, "conductivity_over_relaxation_time_1e18_per_ohm_m_s": {"300 K": [0.053, 0.52, 5.0, 45], "600 K": [0.057, 0.49, 4.7, 44], "900 K": [0.34, 0.56, 4.6, 43]}, "conductivity_over_relaxation_time_by_axis_1e18_per_ohm_m_s": {"best conducting": {"300 K": [0.097, 0.96, 8.6, 58], "600 K": [0.091, 0.81, 7.6, 55], "900 K": [0.46, 0.8, 6.7, 53]}, "second": {"300 K": [0.035, 0.35, 3.8, 47], "600 K": [0.042, 0.39, 4.0, 48], "900 K": [0.38, 0.46, 4.3, 47]}, "third": {"300 K": [0.026, 0.26, 2.6, 28], "600 K": [0.039, 0.27, 2.7, 29], "900 K": [0.17, 0.42, 2.8, 29]}}, "undoped_seebeck_coefficient_microvolt_per_K": {"300 K": 71, "600 K": 47, "900 K": 16}, "undoped_seebeck_coefficient_with_scattering_by_density_of_states_microvolt_per_K": {"300 K": 126, "600 K": 245, "900 K": 223}, "undoped_seebeck_coefficient_by_axis_microvolt_per_K": {"best conducting": {"300 K": 765, "600 K": 419, "900 K": 287}, "second": {"300 K": -419, "600 K": -200, "900 K": -136}, "third": {"300 K": -960, "600 K": -634, "900 K": -539}}, "undoped_conductivity_over_relaxation_time_1e18_per_ohm_m_s": {"300 K": 5.1e-05, "600 K": 0.032, "900 K": 0.34}, "undoped_conductivity_over_relaxation_time_by_axis_1e18_per_ohm_m_s": {"best conducting": {"300 K": 7.2e-05, "600 K": 0.046, "900 K": 0.5}, "second": {"300 K": 6.4e-05, "600 K": 0.037, "900 K": 0.37}, "third": {"300 K": 1.8e-05, "600 K": 0.012, "900 K": 0.14}}, "undoped_carriers_of_each_sign_per_cm3": {"300 K": 450000000000000.0, "600 K": 2.9e+17, "900 K": 3.2e+18}, "fermi_level_above_the_conduction_band_bottom_eV": {"300 K": [-0.08, -0.01, 0.07, 0.3], "600 K": [-0.22, -0.1, 0.04, 0.28], "900 K": [-0.29, -0.2, -0.02, 0.25]}, "conductivity_mass_in_electron_masses": {"300 K": [0.54, 0.54, 0.56, 0.63], "600 K": [0.58, 0.58, 0.59, 0.64], "900 K": [0.61, 0.61, 0.62, 0.66]}, "seebeck_mass_in_electron_masses": {"300 K": [1.0, 1.0, 1.1, 1.8], "600 K": [1.1, 1.1, 1.2, 1.8], "900 K": [1.3, 1.3, 1.4, 1.8]}, "highest_power_factor_over_relaxation_time_1e10_W_per_m_K2_s": {"300 K": 12, "600 K": 42, "900 K": 78}, "doping_at_that_power_factor_per_cm3": {"300 K": 1e+21, "600 K": 1e+21, "900 K": 1e+21}, "seebeck_coefficient_at_that_power_factor_microvolt_per_K": {"300 K": -52, "600 K": -98, "900 K": -135}, "with_a_coefficient_of_at_least_100_microvolt_per_K": {"highest_power_factor_over_relaxation_time_1e10_W_per_m_K2_s": {"300 K": 8.3, "600 K": 41}, "doping_at_that_power_factor_per_cm3": {"300 K": 1e+20, "600 K": 9e+20}, "seebeck_coefficient_at_that_power_factor_microvolt_per_K": {"300 K": -126, "600 K": -101}}, "gap_of_these_bands_eV": 0.56}, "ground_state": {"method": "r²SCAN+rVV10", "program": "dft", "energy_above_hull_meV_per_atom": 32, "magnetic_order": "none"}, "notes_on_the_results": {"notes": ["The undoped crystal's own electrons and holes change the coefficient by 10 μV/K or more up to 10¹⁸ per cm³ at 600 K and up to 10¹⁹ at 900 K, and the second set's often at heavier doping and lower temperature too. Those values hang on the gap, and on giving electrons and holes the same relaxation time. r²SCAN usually makes a gap too narrow. HSE06 gives these bands a gap of 0.66 eV.", "The bands have a gap of 0.56 eV, against a gap of 0.61 eV without spin–orbit coupling.", "Within 0.3 eV of their bottom, the conduction bands have minima at the zone-boundary point k = (0, 0.5, 0) (one valley), at a point near k = (0.13, 0.5, −0.03) (2 valleys, in one spin–orbit branch, 0.04 eV higher), at a point near k = (0, 0.34, 0.03) (2 valleys, in one spin–orbit branch, 0.08 eV higher), at a point near k = (0.13, 0.5, −0.03) (2 valleys, in one spin–orbit branch, 0.14 eV higher) and further off at other points. Here k is in the reciprocal axes of the conventional cell. Valleys with a barrier of under 15 meV between them count as one. Where the coupling parts the spins, a valley that is named for a point may lie beside it. Where two bands cross, the interpolation can make the crossing look like a valley.", "The sums count the calculated bands' states within 1.2 eV of the band edges, with BoltzTraP2's limit on the Fermi function's argument (fd._FD_XMAX) set to 60. For the second set, our script finds the mean squared velocity at each energy in bins of 0.005 meV, on up to eight randomly shifted k-meshes.", "BoltzTraP2 interpolated the bands from 1,526 k-points that symmetry leaves distinct, and misses further points near the edges by about 2 meV. The crystal's lattice planes lie up to 11.3 Å apart, so each k-point near a band edge was put on a line of 12 across the zone, at right angles to those planes. As a check, the sums were repeated with lines of half as many, and with a Fourier series that is smoother from one line to the next, each time with other random shifts. That changes the given tables of Seebeck coefficients and conductivities by 3% or less, with a coefficient's size taken as at least 86 μV/K and at most 500.", "The highest power factor is sought among the dopings of 10¹⁷ to 10²¹ per cm³ that give the coefficient the carriers' own sign, and leave the Fermi level within 0.5 eV of the gap. At 300, 600 and 900 K it is still rising at one of those limits. At 300 and 600 K its coefficient is under 100 μV/K in size, so the carriers' own conduction of heat would leave a poor thermoelectric."]}, "run_times": {"this_property": ["r²SCAN single point, 2 runs (8 atoms): 9 s (50 k-points) and 20 s (192 k-points) on 4 vCPUs (AMD EPYC).", "r²SCAN single point with band energies (8 atoms, 100 k-points, bands at 176 k-points): 14 s on 16 vCPUs (AMD EPYC).", "r²SCAN single point with band energies, 2 runs (8 atoms, 100 k-points): 19 s (bands at 54 k-points) and 24 s (bands at 11 k-points) on 4 vCPUs (AMD EPYC).", "r²SCAN+SOC single point with band energies, 4 runs (8 atoms, 100 k-points): from 16 s (bands at 59 k-points) to 35 s (bands at 259 k-points) on 16 vCPUs (AMD EPYC), summing to 1.8 min.", "r²SCAN+SOC single point with band energies, 4 runs (8 atoms, 100 k-points, bands at 224 k-points): 1.7 to 2.4 min each on 16 vCPUs (Intel Xeon), summing to 8.2 min.", "BoltzTraP2, band interpolation and Boltzmann transport (8 atoms, 16 bands, 1,526 irreducible k-points): 2.4 min on 16 vCPUs (AMD EPYC).", "BoltzTraP2, band interpolation and Boltzmann transport, 2 runs (8 atoms, 16 bands): 42 s (1,526 irreducible k-points) and 1.9 min (1,196 irreducible k-points) on 4 vCPUs (AMD EPYC).", "BoltzTraP2, band interpolation and search for valleys (8 atoms, 16 bands, 636 irreducible k-points): 32 s on 4 vCPUs (AMD EPYC).", "Together these used 3.6 vCPU-hours."]}}